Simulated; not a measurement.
{"formula": "FeZrF6", "space_group": "P-1", "property": "altermagnetism and spin splitting", "method": {"name": "r²SCAN+U (U = 2.5 eV on Fe)", "program": "dft", "known_error": "Its classing of a given order agreed with a second analysis for all 137 antiferromagnets in our tests, so it is as sure as the calculated order and structure."}, "notes": ["These values belong to the calculated collinear order, which may well not be the real one, and another order would have others.", "The remaining notes are on the crystal's structure and ground state.", "In our tests on five chlorides and bromides, the gap in r²SCAN with a U was up to 1.5 eV too narrow. We have tested no fluoride, whose gap may be several eV too narrow.", "r²SCAN+U can choose the wrong magnetic order, or give one to a crystal that really has none.", "With a U, an order of the d orbitals can distort a crystal far more than it really does."], "structure": {"cell": {"a": 5.451, "b": 5.504, "c": 5.688, "alpha": 90.54, "beta": 118.14, "gamma": 119.57}, "sites": [["Fe", "1a", 0, 0, 0], ["Zr", "1g", 0, 0.5, 0.5], ["F", "2i", 0.0838, 0.8358, 0.7475], ["F", "2i", 0.0942, 0.7474, 0.2575], ["F", "2i", 0.4906, 0.6542, 0.7452]], "relaxed_in": "r²SCAN+U (U = 2.5 eV on Fe)", "starting_structure": "a calculated one from the Materials Project"}, "values": {"is_altermagnet": false, "largest_spin_moment_within_a_sphere_μB": 3.48}, "ground_state": {"method": "r²SCAN+U", "program": "dft", "energy_above_hull_meV_per_atom": 20, "magnetic_order": "antiferromagnetic"}, "notes_on_the_results": {"notes": ["In the calculated order, spins are parallel out to 5.45 Å, and opposed in all of the Fe–Fe pairs at 5.51 Å and in none at 5.69 Å. The real crystal's pattern can be another.", "It isn't an altermagnet, since a translation takes one spin's atoms to the other's, which makes the two spins' bands the same at every k-point. None of the orders that were searched is one.", "The remaining notes are on the crystal's structure and ground state.", "The crystal's relaxation began in space group R-3 with 8 atoms in the primitive cell, and didn't keep that symmetry."]}}